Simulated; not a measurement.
{"formula": "ZrTi2ZnN", "space_group": "P4/mmm", "property": "Bader charges", "method": {"name": "r²SCAN, with Bader's analysis of the density", "program": "our DFT code", "known_error": "In our tests on over 100 crystals, our DFT code's and VASP's mean charges of an element differed by 0.01 e in the median, and by about 0.3 e at most, in perchlorates, where our DFT code's match a calculation with all the electrons."}, "notes": ["A Bader charge is not an oxidation state: in a salt it's usually smaller, and in an alloy it also counts how the atoms share the space.", "Our own script averages the atoms' charges, and gives any maximum of the density on a bond between two like atoms of a non-metal or metalloid to those atoms.", "Electrons between the atoms, as in an electride, count as an atom's unless the density has a maximum there."], "caution": "The crystal's structure or ground state is in some doubt; see the notes after the results.", "structure": {"cell": {"a": 4.093, "c": 4.47}, "sites": [["Zr", "1a", 0, 0, 0], ["Ti", "2e", 0, 0.5, 0.5], ["Zn", "1c", 0.5, 0.5, 0], ["N", "1b", 0, 0, 0.5]], "relaxed_in": "r²SCAN", "starting_structure": "a calculated one from the Alexandria database"}, "values": {"mean_charges_e": {"Zr": 1.33, "Ti": 1.13, "Zn": -1.49, "N": -2.1}, "mean_basin_volumes_Å3": {"Zr": 15.2, "Ti": 12.3, "Zn": 23.1, "N": 12.0}}, "ground_state": {"method": "r²SCAN", "program": "our DFT code", "energy_above_hull_meV_per_atom": 57, "magnetic_order": "ferromagnetic", "kind_of_order_is_decided_in_this_method": false}, "notes_on_the_results": {"notes": ["The remaining notes are on the crystal's structure and ground state.", "The magnetic order is undecided, since the lowest states are too close to rank with confidence. DFT often gives a metal weak moments that the real one lacks, so this one's may not be real."]}, "run_times": {"this_property": ["Our DFT code, r²SCAN single point with Bader charges (5 atoms, 1,152 k-points, spin-polarised): 37 s on 4 vCPUs (AMD EPYC)."]}}